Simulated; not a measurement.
{"formula": "FeNiRuAl", "space_group": "F-43m", "property": "plasma frequency and Fermi velocity", "method": {"name": "r²SCAN", "program": "The DFT code and BoltzTraP2 26.3.1", "known_error": "In our tests on 28 metals, its plasma frequencies missed the measured ones by 13% in the median and were mostly too high, most of all in the magnets Fe and FeSn, at 1.7 and 2.6 times the measured."}, "notes": ["BoltzTraP2 interpolated the bands from 145 irreducible k-points. The sums over the Fermi surface are at 300 K, without spin–orbit coupling. The plasma frequency is Drude's, unscreened. All electrons are taken to have one mean free path λ, which isn't calculated. Correlations that make electrons heavier are left out.", "These are the figures of the magnetic order that is given, and can change much with that order.", "The remaining notes are on the crystal's structure and ground state.", "r²SCAN puts the magnetic metals Cr, Fe and Co too low in energy beside many of their compounds, so one that has been made can seem unstable, most of all where that element is among its competing phases.", "r²SCAN can give a metal moments that are too large, or that the real one lacks, and can choose the wrong order."], "caution": "The crystal's structure or ground state is in some doubt; see the notes after the results.", "values": {"plasma_frequency_eV": 4.79, "rms_fermi_velocity_1e5_m_per_s": 4.55, "resistivity_times_mean_free_path_1e-16_ohm_m2": 14.0, "spin_polarisation_of_current_percent": 85}, "structure": {"cell": {"a": 5.852}, "sites": [["Fe", "4a", 0, 0, 0], ["Ni", "4c", 0.25, 0.25, 0.25], ["Ru", "4d", 0.75, 0.75, 0.75], ["Al", "4b", 0.5, 0.5, 0.5]], "relaxed_in": "r²SCAN", "starting_structure": "a calculated one from the Open Quantum Materials Database"}, "ground_state": {"method": "r²SCAN", "program": "dft", "energy_above_hull_meV_per_atom": 24, "magnetic_order": "ferromagnetic"}, "notes_on_the_results": {"notes": ["The mean plasma frequency is 4.60 eV for the majority spin and 1.31 eV for the minority spin, which add in squares. In these sums the two spins have 0.15 and 0.38 states per eV and atom, with root-mean-square velocities of 8.33 and 1.46 × 10⁵ m/s. With one relaxation time, the current's spin polarisation is 85%, in favour of the majority spin.", "The remaining notes are on the crystal's structure and ground state.", "The ground state leaves out spin–orbit coupling, which is strong on Ru, and can change or remove the moments, and with them the order and any gap."]}, "run_times": {"this_property": ["r²SCAN single point with band energies, 3 runs (4 atoms, 16×16×16 k-mesh, spin-polarised): from 17 s (bands at 56 k-points) to 46 s (bands at 320 k-points) on 4 vCPUs, summing to 80 s.", "BoltzTraP2, band interpolation and Boltzmann transport, 2 runs (4 atoms, 6 bands): 17 s (56 irreducible k-points) and 19 s (145 irreducible k-points) on 4 vCPUs (Intel Xeon).", "Together these used 7.7 vCPU-minutes."]}}